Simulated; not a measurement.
{"formula": "RuIrF6", "space_group": "P312", "property": "Bader charges", "method": {"name": "r²SCAN, with Bader's analysis of the density", "program": "our DFT code", "known_error": "In our tests on over 100 crystals, our DFT code's and VASP's mean charges of an element differed by 0.01 e in the median, and by about 0.3 e at most, in perchlorates, where our DFT code's match a calculation with all the electrons."}, "notes": ["A Bader charge is not an oxidation state: in a salt it's usually smaller, and in an alloy it also counts how the atoms share the space.", "Our own script averages the atoms' charges, and gives any maximum of the density on a bond between two like atoms of a non-metal or metalloid to those atoms.", "The values leave out spin–orbit coupling.", "The remaining notes are on the crystal's structure and ground state.", "With spin–orbit coupling a gap in r²SCAN is usually too narrow, so it needn't be nearer the real one than the gap without.", "The magnetic orders were compared without spin–orbit coupling, which is strong on Ru, and can change which is lowest.", "r²SCAN can choose the wrong magnetic order, or give one to a crystal that really has none."], "caution": "The crystal's structure or ground state is in some doubt; see the notes after the results.", "values": {"mean_charges_e": {"Ru": 1.82, "Ir": 1.81, "F": -0.6}, "mean_basin_volumes_Å3": {"Ru": 12.1, "Ir": 13.5, "F": 11.5}}, "structure": {"cell": {"a": 4.882, "c": 4.582}, "sites": [["Ru", "1a", 0, 0, 0], ["Ir", "1d", "1/3", "2/3", 0.5], ["F", "6l", 0.3395, 0.0098, 0.2532]], "relaxed_in": "r²SCAN", "starting_structure": "a calculated one from the Alexandria database"}, "ground_state": {"method": "r²SCAN", "program": "our DFT code", "energy_above_hull_meV_per_atom": 34, "magnetic_order": "antiferromagnetic"}, "notes_on_the_results": {"notes": ["The remaining notes are on the crystal's structure and ground state.", "Without a U, the gap in r²SCAN of a compound with moments on an open d shell can be several times too narrow."]}, "run_times": {"this_property": ["Our DFT code, r²SCAN single point with Bader charges (16 atoms, 256 k-points, spin-polarised): 8 s on 16 vCPUs (AMD EPYC)."]}}